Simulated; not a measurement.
{"formula": "C13H14ClN3O3", "space_group": "P-1", "property": "Bader charges", "method": {"name": "r²SCAN+rVV10, with Bader's analysis of the density", "program": "our DFT code", "known_error": "In our tests on over 100 crystals, our DFT code's and VASP's mean charges of an element differed by 0.01 e in the median, and by about 0.3 e at most, in perchlorates, where our DFT code's match a calculation with all the electrons."}, "notes": ["Sites are numbered by element in the order of the structure's list, and are given only where an element's atoms differ by 0.05 e or more.", "A Bader charge is not an oxidation state: in a salt it's usually smaller, and in an alloy it also counts how the atoms share the space.", "Our own script averages the atoms' charges, and gives any maximum of the density on a bond between two like atoms of a non-metal or metalloid to those atoms.", "The remaining notes are on the crystal's structure and ground state.", "In a crystal of molecules, the gap in r²SCAN+rVV10 was typically 35 to 45% narrower than by G₀W₀ in our tests."], "values": {"mean_charges_e": {"C": 0.24, "H": 0.27, "O": -1.25, "N": -1.0, "Cl": -0.24}, "charges_of_unlike_sites_e": {"C1": -0.03, "C2": -0.04, "C3": 1.49, "C4": 0.57, "C5": -0.02, "C6": -0.02, "C7": 0.01, "C8": -0.02, "C9": 0.54, "C10": 0.04, "C11": -0.03, "C12": 0.02, "C13": 0.65, "H1": 0.12, "H2": 0.08, "H3": 0.1, "H4": 0.61, "H5": 0.07, "H6": 0.1, "H7": 0.51, "H8": 0.08, "H9": 0.65, "H10": 0.09, "H11": 0.61, "H12": 0.09, "H13": 0.62, "H14": 0.1, "N1": -0.9, "N2": -1.32, "N3": -0.79}, "mean_basin_volumes_Å3": {"C": 9.7, "H": 4.4, "O": 18.2, "N": 13.2, "Cl": 28.1}}, "structure": {"cell": {"a": 7.581, "b": 9.075, "c": 9.463, "alpha": 90.71, "beta": 75.14, "gamma": 81.59}, "sites": [["C", "2i", 0.0377, 0.2689, 0.3581], ["C", "2i", 0.0528, 0.3473, 0.2305], ["C", "2i", 0.0978, 0.6847, 0.499], ["C", "2i", 0.1563, 0.1343, 0.3515], ["C", "2i", 0.1856, 0.2891, 0.1048], ["C", "2i", 0.1792, 0.805, 0.0307], ["C", "2i", 0.2068, 0.8865, 0.906], ["C", "2i", 0.2586, 0.6557, 0.0225], ["C", "2i", 0.3003, 0.1567, 0.1106], ["C", "2i", 0.3173, 0.8192, 0.7743], ["C", "2i", 0.3717, 0.5905, 0.8915], ["C", "2i", 0.408, 0.6717, 0.7646], ["C", "2i", 0.4558, 0.39, 0.368], ["H", "2i", 0.0359, 0.5483, 0.7728], ["H", "2i", 0.0984, 0.8575, 0.1352], ["H", "2i", 0.1437, 0.0685, 0.4475], ["H", "2i", 0.1239, 0.2656, 0.6791], ["H", "2i", 0.1459, 1.0025, 0.9098], ["H", "2i", 0.2005, 0.3445, 0.0026], ["H", "2i", 0.2135, 0.4889, 0.5819], ["H", "2i", 0.2357, 0.593, 0.1206], ["H", "2i", 0.3144, 0.2701, 0.7198], ["H", "2i", 0.4083, 0.1121, 0.0143], ["H", "2i", 0.3903, 0.7345, 0.2728], ["H", "2i", 0.4376, 0.4754, 0.8845], ["H", "2i", 0.4205, 0.897, 0.2387], ["H", "2i", 0.4393, 0.3245, 0.4651], ["O", "2i", 0.0989, 0.7573, 0.3893], ["O", "2i", 0.2042, 0.3313, 0.7014], ["O", "2i", 0.4868, 0.7942, 0.2353], ["N", "2i", 0.2217, 0.5588, 0.4959], ["N", "2i", 0.2855, 0.0793, 0.2314], ["N", "2i", 0.3509, 0.5151, 0.3679], ["Cl", "2i", 0.3451, 0.9248, 0.6208]], "relaxed_in": "r²SCAN+rVV10", "starting_structure": "a measured one from the Crystallography Open Database"}, "ground_state": {"method": "r²SCAN+rVV10", "program": "our DFT code", "energy_above_hull_meV_per_atom": 251, "magnetic_order": "none"}, "notes_on_the_results": {"notes": ["The remaining notes are on the crystal's structure and ground state.", "Its volume ends 8% smaller than in the measured structure from which it began. The calculation leaves out thermal and zero-point expansion."]}, "run_times": {"this_property": ["Our DFT code, r²SCAN+rVV10 single point with Bader charges (68 atoms, 75 k-points): 23 s on 16 vCPUs (AMD EPYC)."]}}